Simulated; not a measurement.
{"formula": "Cd3SeS2", "space_group": "Fdd2", "property": "surface energy and band edges", "of": {"face": "(1 3 2)", "terminations": ["Cd3SeS2, with Cd3SeS2 at 2.10 Å beneath it as cut", "Cd3SeS2, with Cd3SeS2 at 2.10 Å beneath it as cut"]}, "method": {"name": "r²SCAN+rVV10 on a slab, with HSE06 for the band edges that are marked so", "program": "dft", "known_error": "In our tests on ten faces, ionisation energies were on average 0.4 eV off in HSE06 and 0.8 in r²SCAN, and up to 1.1 and 1.7 too low (MgO), and seven faces' affinities 0.3 and 0.4 eV off on average, and up to 0.9 and 1.2; the surface energy is untested."}, "notes": ["The cut breaks 5.4 Cd–S (2.53 to 2.54 Å) and 2.7 Cd–Se (2.63 to 2.64 Å) bonds per nm², for the two new faces together.", "The slab's two sides end in the same planes, but their atoms may lie differently, so its energy and stress are their means, and any pair of numbers has one for each.", "The slab is bare and stoichiometric. A learned potential (PET-OMat) chose its cut and starting positions, from which r²SCAN+rVV10 relaxed it, with its middle held. A reconstruction may have been missed.", "The remaining notes are on the crystal's structure and ground state.", "The gap in r²SCAN+rVV10 is typically 20 to 30% too narrow, by our tests."], "values": {"mean_surface_energy_J_per_m2": 0.54, "ionisation_energy_eV": [6.19, 6.19], "electron_affinity_eV": [4.87, 4.87], "ionisation_energy_hse06_eV": [6.5, 6.51], "electron_affinity_hse06_eV": [4.61, 4.61], "mean_tensile_surface_stress_averaged_over_directions_N_per_m": 0.2, "outer_atoms_move_out_from_slab_middle_A": [{"Cd": -0.47, "Se": 0.27, "S": 0.14}, {"Cd": -0.47, "Se": 0.28, "S": 0.14}]}, "structure": {"cell": {"a": 8.391, "b": 25.18, "c": 11.857}, "sites": [["Cd", "16b", 0.0003, 0.2462, 0], ["Cd", "16b", 0.007, 0.0815, 0.5045], ["Cd", "16b", 0.0073, 0.4174, 0.5066], ["Se", "16b", 0.0007, 0.3317, 0.1283], ["S", "8a", 0, 0, 0.1292], ["S", "8a", 0, 0, 0.6293], ["S", "16b", 0.0004, 0.1656, 0.1284]], "relaxed_in": "r²SCAN+rVV10", "starting_structure": "a calculated one from the Alexandria database", "slab": {"atoms": 192, "thickness_A": 16.8, "surface_cell": {"a": 17.8, "b": 17.8, "gamma": 70.5}}}, "ground_state": {"method": "r²SCAN+rVV10", "program": "dft", "energy_above_hull_meV_per_atom": 5, "magnetic_order": "none"}, "run_times": {"this_property": ["The learned potential PET-OMat, first guess at the structure, which DFT may not use (24 atoms): 11 s on 4 vCPUs (AMD EPYC).", "The learned potential PET-OMat, screening and relaxations of candidate slabs, 3 runs (at most 128 atoms): from 72 s (1 face) to 9.2 min (15 faces) on 16 vCPUs, summing to 12 min.", "r²SCAN+rVV10 relaxation in a fixed cell, 6 runs (cell with vacuum): from 23 s (24 atoms, 9 k-points, 4 steps) to 3.2 min (192 atoms, 1 k-point, 4 steps) on 16 vCPUs, summing to 11 min.", "r²SCAN+rVV10 single point, 4 runs (24 atoms): from 23 s (4 k-points, cell with vacuum) to 45 s (9 k-points, cell with vacuum) on 4 vCPUs (AMD EPYC), summing to 2.4 min.", "r²SCAN+rVV10 single point, 9 runs: from 27 s (24 atoms, 48 k-points) to 5.1 min (192 atoms, 4 k-points, cell with vacuum) on 16 vCPUs (AMD EPYC), summing to 17 min.", "r²SCAN+rVV10 single point with band energies, 2 runs (cell with vacuum): 79 s (48 atoms, 9 k-points, bands at 20 k-points) and 6.9 min (120 atoms, 4 k-points, bands at 14 k-points) on 16 vCPUs (AMD EPYC).", "r²SCAN+rVV10 single point with band energies, 2 runs (24 atoms, bands at 1 k-point): 16 s (15 k-points) and 28 s (32 k-points) on 4 vCPUs (AMD EPYC).", "r²SCAN+rVV10 single point with band energies (192 atoms, 4 k-points, bands at 14 k-points, cell with vacuum): 15 min on 32 vCPUs (AMD EPYC).", "HSE06 single point (24 atoms, 32 k-points): 52 s on 32 vCPUs (AMD EPYC).", "HSE06 single point, 3 runs (cell with vacuum): from 36 s (24 atoms, 4 k-points) to 4.7 min (120 atoms, 1 k-point) on 16 vCPUs, summing to 8.2 min.", "Together these used 24 vCPU-hours.", "These runs were for 3 cuts of its faces together."]}}